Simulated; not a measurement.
{"formula": "VOF", "space_group": "P2_1/c", "property": "electric field gradients and quadrupole couplings", "method": {"name": "r²SCAN+U (U = 1 eV on V)", "program": "dft", "known_error": "In our tests on 74 crystals, none a known magnet or with a U, 83 quadrupole couplings lay typically 10% from the measured ones, but small ones can be far off, and in four salts with nearly degenerate d orbitals Fe's Mössbauer splittings were mostly 1.6 to 3 times too large."}, "notes": ["The gradients are for atoms at rest. Vzz is the tensor's principal value of largest size. A coupling is the size of eQVzz/h, for the isotope's tabulated quadrupole moment Q (Stone, IAEA, INDC(NDS)-0833, 2021).", "The gradients are those of the magnetic state, whose order, uneven filling of the orbitals or slight distortion can give a site a gradient or an asymmetry that the structure's symmetry forbids. Where it makes a site's atoms differ, the largest is given. An NQR line leaves out the hyperfine field of that order, which would split it.", "The remaining notes are on the crystal's structure and ground state.", "In our tests on oxides, the gap in r²SCAN with a U missed measured ones by 0.5 eV on average, and was about as often too wide as too narrow.", "r²SCAN+U can choose the wrong magnetic order, or give one to a crystal that really has none."], "caution": "Some of these results are doubtful; see the notes after them.", "values": {"sites": {"V": {"Vzz_1e21_V_per_m2": -6.94, "asymmetry": 0.32, "Vzz_axis": "at 84° to its shortest bond (to O)", "isotope": "51V", "quadrupole_coupling_size_MHz": 8.73, "highest_NQR_line_MHz": 1.85}, "O": {"Vzz_1e21_V_per_m2": 1.53, "asymmetry": 1.0, "isotope": "17O", "quadrupole_coupling_size_MHz": 0.947, "highest_NQR_line_MHz": 0.251}, "F": {"Vzz_1e21_V_per_m2": -7.45, "asymmetry": 0.5}}}, "structure": {"cell": {"a": 5.11, "b": 4.605, "c": 5.588, "beta": 92.47}, "sites": [["V", "4e", 0.2222, 0.0182, 0.3405], ["O", "4e", 0.0806, 0.2214, 0.6184], ["F", "4e", 0.4191, 0.732, 0.1092]], "relaxed_in": "r²SCAN+U (U = 1 eV on V)", "starting_structure": "a calculated one from the Materials Project"}, "ground_state": {"method": "r²SCAN+U", "program": "dft", "energy_above_hull_meV_per_atom": 39, "magnetic_order": "ferromagnetic", "kind_of_order_is_decided_in_this_method": false}, "notes_on_the_results": {"notes": ["By Löwdin's projections, V's d orbitals hold 3.24 electrons, and dxy + dx²−y² − (dxz + dyz)/2 − dz² is −0.50, with z along the axis of Vzz. These counts move charge from anions to cations, so they compare only between sites with like neighbours, and to about 0.03 electron. A positive imbalance makes Vzz more positive, but uneven p orbitals, which aren't counted, often outweigh it.", "Where the asymmetry is near 1, Vzz's sign and axis say little.", "The remaining notes are on the crystal's structure and ground state.", "The crystal lies 39 meV per atom above another structure of this formula, one from our own calculations in space group Pmn2_1.", "The magnetic order is undecided, since the lowest states are too close to rank with confidence.", "The gap depends on the order: in r²SCAN+U and on the same k-points, another state, with opposed spins and no net moment, has a gap that is 0.08 eV wider.", "The electrons with a U may settle in several states, and this is the lowest that a search found in this cell."]}, "run_times": {"this_property": ["r²SCAN+U single point with electric field gradients (12 atoms, 300 k-points, spin-polarised): 12 s on 16 vCPUs (AMD EPYC).", "r²SCAN+U single point (12 atoms, 300 k-points, spin-polarised): 46 s on 16 vCPUs (Intel Xeon).", "Together these used 15 vCPU-minutes."]}}